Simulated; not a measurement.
{"formula": "LaCe2Cu2Al7", "space_group": "R-3m", "property": "relaxed structure and formation energy", "method": {"name": "r²SCAN", "program": "dft", "known_error": "On alloys and other crystals with few anions or none in our tests, it missed measured formation enthalpies by 0.05 eV per atom and volumes by 1.5% on average. Its competing phases and elements may have used any of our builds. Put on one zero, their energies agreed within 0.13 meV per atom in nine of ten, but about one magnetic run in fifty ended in another state."}, "notes": ["A learned potential took the relaxation's first steps, and DFT finished it. No distortion of lower symmetry was looked for, except any that an order of spins or orbitals brings, so the crystal may be unstable against one.", "The hull is built from a list of measured and predicted phases of these elements, in the same method. Most of those were relaxed by a learned potential and then loosely by DFT, which in a few left the potential's cell as it was.", "In our tests the cohesive energies of 22 transition metals missed by 0.4 eV per atom on average, and a compound carries its elements' errors in proportion.", "The states at the Fermi level are averaged over about 0.1 eV.", "A label such as Al1 counts that element's sites, in the structure's order.", "The formation energy is relative to double hcp La, fcc Ce, fcc Cu and fcc Al.", "Our list of phases has no other structure of this formula, so none was compared.", "r²SCAN leaves the 4f electron of trivalent Ce at the Fermi level, which can make an insulator a metal. A partly filled 4f shell has several states in r²SCAN, and a calculation can end in one that is up to 0.1 eV per atom above the lowest.", "r²SCAN can give a metal moments that are too large, or that the real one lacks, and can choose the wrong order.", "The moment on Ce is the spin alone, without the orbital moment, which opposes the spin and is usually larger."], "caution": "Some of these results are doubtful; see the notes after them.", "structure": {"cell": {"a": 5.591, "c": 25.929}, "sites": [["La", "3a", 0, 0, 0], ["Ce", "6c", 0, 0, 0.143], ["Cu", "6c", 0, 0, 0.3358], ["Al", "3b", 0, 0, 0.5], ["Al", "18h", 0.1637, 0.8363, 0.256]], "relaxed_in": "r²SCAN", "before_relaxation": {"source": "a calculated one from the Open Quantum Materials Database", "space_group": "R-3m", "cell": {"a": 5.647, "c": 26.137}, "sites": [["La", "3a", 0, 0, 0], ["Ce", "6c", 0, 0, 0.1416], ["Cu", "6c", 0, 0, 0.3355], ["Al", "3b", 0, 0, 0.5], ["Al", "18h", 0.1637, 0.8363, 0.2563]]}}, "values": {"formation_energy_eV_per_atom": -0.509, "energy_above_hull_meV_per_atom": 0, "cohesive_energy_eV_per_atom": 4.24, "band_gap_eV": 0.0, "states_at_fermi_level_per_eV_per_atom": 0.62, "unenhanced_sommerfeld_coefficient_mJ_per_K2_per_mol_of_atoms": 1.46, "density_g_per_cm3": 5.22, "volume_Å3_per_atom": 19.5, "magnetic_order": "antiferromagnetic", "kind_of_order_is_decided_in_this_method": false, "net_moment_μB_per_formula_unit": 0.0, "dimensions_of_bonding": 3, "is_polar": false, "nearest_neighbours_Å": {"Cu–Al": 2.54, "Al–Al": 2.75, "La–Cu": 3.23, "Ce–Al": 3.27}, "neighbours": {"La": "6 Cu at 3.23 Å, 12 Al at 3.44 Å and 2 Ce at 3.71 Å", "Ce": "12 Al (6 at 3.27, 3 at 3.29 and 3 at 3.33 Å), 3 Ce at 3.45 Å and 1 La at 3.71 Å", "Cu": "6 Al (3 at 2.54 and 3 at 2.61 Å), 3 La at 3.23 Å and 3 Cu at 3.23 Å", "Al1": "6 Al at 2.84 Å and 6 Ce at 3.29 Å [icosahedron]", "Al2": "2 Cu at 2.54 and 2.61 Å, 5 Al (2 at 2.75, 1 at 2.84 and 2 at 2.85 Å), 3 Ce (2 at 3.27 and 1 at 3.33 Å) and 2 La at 3.44 Å [icosahedron]"}, "lowest_mixture_of_other_formulas": [{"formula": "CeAl2", "space_group": "Fd-3m", "share_of_atoms": 0.5, "formation_energy_eV_per_atom": -0.521, "structure_is_from": "the Materials Project"}, {"formula": "LaCu2Al3", "space_group": "P6/mmm", "share_of_atoms": 0.5, "formation_energy_eV_per_atom": -0.484, "structure_is_by_analogy": true}], "energy_above_that_mixture_meV_per_atom": -6}, "notes_on_the_results": {"notes": ["The magnetic order is undecided, since the states that were compared may fill their orbitals differently."]}, "run_times": {"relaxation_and_ground_state": ["The learned potential PET-MAD, first guess at the structure, which DFT may not use (12 atoms): 16 s on 4 vCPUs (AMD EPYC).", "r²SCAN single point, 4 runs (12 atoms, spin-polarised): from 45 s (49 k-points) to 2.6 min (200 k-points, light settings) on 4 vCPUs (Intel Xeon), summing to 7.1 min.", "r²SCAN single point, 5 runs (spin-polarised): from 37 s (12 atoms, 392 k-points) to 2.2 min (24 atoms, 100 k-points, light settings) on 16 vCPUs (Intel Xeon), summing to 5.9 min.", "r²SCAN relaxation (12 atoms, 196 k-points, spin-polarised, 7 steps): 75 s on 16 vCPUs (Intel Xeon).", "r²SCAN single point (12 atoms, 196 k-points, light settings): 10 s on 4 vCPUs (Intel Xeon).", "r²SCAN single point, 4 runs (24 atoms, spin-polarised): from 18 s (100 k-points, light settings) to 2.0 min (200 k-points) on 16 vCPUs, summing to 3.5 min.", "r²SCAN relaxation (24 atoms, 96 k-points, spin-polarised, 5 steps): 84 s on 16 vCPUs (Intel Xeon).", "r²SCAN single point with band energies (24 atoms, 200 k-points, bands at 141 k-points, spin-polarised): 4.1 min on 16 vCPUs (Intel Xeon).", "Together these used 4.8 vCPU-hours."]}}